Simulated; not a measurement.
{"formula": "Zn2GeSiP4", "space_group": "I-4", "property": "point defect", "of": {"defect": "Al on Ge's site"}, "method": {"name": "r²SCAN supercell at one k-point, searched from several starting structures in PBEsol, corrected for its size, and set against HSE06's band edges", "program": "VASP 6.6.1, with our DFT code for the band edges and the permittivity, and pydefect 0.10.1 for the correction", "known_error": "Twenty-four acceptors' levels were 0.26 eV from measured ones on average, and mostly too deep; formation energies were 0.5 eV off for Schottky and Frenkel pairs, nearly all in halides, and a like calculation of neutral oxygen vacancies was 0.8 eV off."}, "notes": ["Charges from +1 to −1 were calculated, in a supercell of 48 atoms whose images lie 10.1 Å apart. There, at one mean-value k-point, away from Γ, VASP relaxed nine defect structures with PBEsol, and then, with r²SCAN, the best at each charge that the defect held. A relaxation stops, often at its first step in the second functional, once it is predicted to gain under 4 meV more in the first or 8 meV in the second, and that gain is counted. One that runs out of steps may have up to 50 meV left. The size correction (after Kumagai and Oba) uses a static permittivity of 11.7 to 11.9 by axis.", "Only the nearest neighbours are listed, so longer bonds may be left out.", "The remaining notes are on the crystal's structure and ground state.", "The gap in r²SCAN is typically 20 to 30% too narrow, by our tests."], "caution": "Some of these results are doubtful; see the notes after them.", "structure": {"cell": {"a": 5.413, "c": 10.595}, "sites": [["Zn", "2a", 0, 0, 0], ["Zn", "2c", 0, 0.5, 0.25], ["Ge", "2b", 0, 0, 0.5], ["Si", "2d", 0, 0.5, 0.75], ["P", "8g", 0.2395, 0.2563, 0.6277]], "relaxed_in": "r²SCAN", "starting_structure": "a calculated one from the Open Quantum Materials Database"}, "values": {"host_band_gap_eV": 1.89, "stable_charges": [0, -1], "transition_levels": [{"charges": "0/-1", "above_valence_band_eV": 0.04, "below_conduction_band_eV": 1.85, "kind": "shallow acceptor"}], "formation_energy_with_fermi_level_at_valence_band_top_eV": {"0": 0.91, "-1": 0.94}, "formation_energy_with_fermi_level_in_mid_gap_eV": 0.0, "growth_for_these_energies": {"favours_the_defect": "most", "chemical_potentials_from_elements_at_0_K_eV": {"Al": -1.09, "Ge": -0.17}, "in_equilibrium_with": ["solid ZnGeP₂ from the Materials Project", "solid AlP from the Materials Project", "solid ZnP₂ from the Materials Project", "solid Zn₃P₂ from the Materials Project"]}}, "ground_state": {"method": "r²SCAN", "program": "our DFT code", "energy_above_hull_meV_per_atom": 0, "magnetic_order": "none"}, "notes_on_the_results": {"notes": ["Aligned by the mean electrostatic potential, HSE06's valence-band top lies 0.30 eV below r²SCAN's, and its conduction-band bottom 0.17 eV above r²SCAN's, whose gap is 1.41 eV with the supercell's settings. Unless it is said below, a deep level stays put while those edges move, so its depth changes by that edge's shift.", "The level (0/−1) is shallow: no deeper state of its hole was found by a search that began in PBEsol, and a hydrogen-like model with a calculated band mass of 0.37 free-electron masses binds it by roughly 0.036 eV.", "At a charge of −1, it has 4 P at 2.34 Å, where Ge had 4 P at 2.33 Å.", "With the Fermi level at the valence-band top, the formation energy is 2.35 eV at a charge of +1. By these runs that charge is never stable, and in a larger cell the defect may not keep it.", "With the Fermi level less than 0.94 eV below the conduction-band bottom its energy is below zero, so it would form until it had pushed the Fermi level back."]}, "run_times": {"this_property": ["Our DFT code, r²SCAN single point (8 atoms, 75 k-points): 7 s on 4 vCPUs (AMD EPYC).", "Our DFT code, HSE06 single point with band energies, 2 runs (8 atoms, 5×5×5 k-mesh): 62 s (bands at 1 k-point) and 91 s (bands at 3 k-points) on 16 vCPUs (AMD EPYC).", "Our DFT code, r²SCAN single point with band energies (8 atoms, 128 k-points, bands at 4 k-points): 10 s on 4 vCPUs (AMD EPYC).", "Our DFT code, r²SCAN DFPT Γ-point phonons, permittivity and Born charges with their ground state (8 atoms, 5×5×5 k-mesh, further k-points of its own for the field's response): 27 s on 16 vCPUs (AMD EPYC).", "pydefect, finite-size charge corrections, 8 runs: 2 s each on 4 vCPUs (Intel Xeon), summing to 16 s.", "Its runs, timed or not, include those on the perfect crystal, and any on an element, but not those behind its hull of competing phases."]}}